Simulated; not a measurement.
{"formula": "C3H6ClN3O4", "space_group": "Cmc2_1", "property": "band gap under pressure", "method": {"name": "r²SCAN+rVV10, from cells of slightly less and more volume with the shape and atoms relaxed, at 0 K", "program": "dft", "known_error": "In our tests of r²SCAN on nine mostly stiff crystals without moments, the gap's dE/d ln V was on average 1.0 eV from the measured one and its dE/dP 7 meV per GPa, though a soft crystal's error per GPa can be many times that."}, "notes": ["Its molecules, chains or layers are only weakly bound to one another, so the modulus, and any slope per GPa, is rough.", "The remaining notes are on the crystal's structure and ground state.", "In a crystal of molecules, the gap in r²SCAN+rVV10 was typically 35 to 45% narrower than by G₀W₀ in our tests."], "caution": "Some of these results are doubtful; see the notes after them.", "values": {"gap_slope_with_pressure_meV_per_GPa": 4.2, "gap_slope_with_log_volume_eV": -0.08, "least_direct_gap_slope_with_log_volume_eV": -0.75, "hydrostatic_bulk_modulus_GPa": 19.9}, "structure": {"cell": {"a": 6.505, "b": 10.282, "c": 9.842}, "sites": [["C", "4a", 0, 0.247, 0], ["C", "8b", 0.1644, 0.1436, 0.0234], ["H", "4a", 0, 0.0381, 0.5179], ["H", "4a", 0, 0.0424, 0.1748], ["H", "8b", 0.2346, 0.1098, 0.9295], ["H", "8b", 0.2224, 0.3336, 0.6011], ["O", "4a", 0, 0.2354, 0.766], ["O", "4a", 0, 0.4283, 0.855], ["O", "8b", 0.1669, 0.4, 0.1346], ["N", "4a", 0, 0.0507, 0.0701], ["N", "4a", 0, 0.3108, 0.8613], ["N", "4a", 0, 0.3584, 0.1006], ["Cl", "4a", 0, 0.1644, 0.359]], "relaxed_in": "r²SCAN+rVV10", "starting_structure": "a measured one from the Crystallography Open Database"}, "ground_state": {"method": "r²SCAN+rVV10", "program": "dft", "energy_above_hull_meV_per_atom": 590, "band_gap_eV": 2.62, "magnetic_order": "none"}, "notes_on_the_results": {"notes": ["With 2% less and more volume (steps of 0.02 in ln V), and the shape and atoms relaxed, the pressure changes by +0.43 and −0.37 GPa, which is a bulk modulus of 19.9 GPa. Each 1% of volume changes a by 0.38%, b by 0.26% and c by 0.36%.", "The r²SCAN+rVV10 gap changes by +2 meV when squeezed and by −1 meV when stretched, so dE/d ln V is −0.08 eV and dE/dP is 4.2 meV per GPa.", "The least direct gap changes by +15 meV when squeezed and by −15 meV when stretched, so its dE/d ln V is −0.75 eV and its dE/dP is 37.6 meV per GPa.", "A slope of under 1 eV in the volume is within the method's error, so even its sign is unsure.", "The remaining notes are on the crystal's structure and ground state.", "Its volume ends 5% smaller than in the measured structure from which it began. The calculation leaves out thermal and zero-point expansion."]}, "run_times": {"this_property": ["r²SCAN+rVV10 relaxation in a fixed cell, 8 runs (34 atoms, 120 k-points): from 15 s (1 step) to 57 s (8 steps) on 16 vCPUs (Intel Xeon), summing to 4.6 min.", "r²SCAN+rVV10 single point with band energies, 3 runs (34 atoms, 32 k-points, bands at 53 k-points): 10 to 22 s each on 16 vCPUs, summing to 47 s.", "Together these used 86 vCPU-minutes."]}}